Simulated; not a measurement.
{"series": "Zn on Sn's site in different crystals", "what_changes": "the host, in order of its band gap", "about": "These values are gathered from the members' own records, and the series may have further members that aren't given here. A pair of members is compared in the methods that have both. The methods disagree on it if two put it in opposite orders, each by more than any stated margin, and it's otherwise too close to tell if one is within that margin. Signs are counted likewise. A percentage is null where the mean size is within the margin. Agreement between methods doesn't show that they're right.", "quantities": [{"quantity": "formation energy from the elements at 0 K, with the Fermi level in mid-gap, in eV", "methods_and_checks": ["The guest comes from its element at 0 K, and any atom that it replaces returns to its own, so no compound limits their chemical potentials. The Fermi level is in the middle of HSE06's gap, and each method has its own lowest charge there. The elements have r²SCAN's structures and magnetic orders in each method, but for weak moments and moves worth under 0.05 eV, and any change that r²SCAN found in a larger supercell is added in each. Unless it's noted otherwise, the r²SCAN and rev-vdW-DF2 values are VASP's, shifted by our DFT code's difference from it on single points in r²SCAN. The HSE06 value comes from the same code and supercells as its levels, with no dispersion forces. The rev-vdW-DF2 value comes from single points in VASP on r²SCAN's structures and spins, at each charge within 0.5 eV of the lowest in r²SCAN. HSE06's and rev-vdW-DF2's formation energies haven't been checked against measurements."], "members": [{"member": "SnO (P4/nmm)", "r²SCAN+rVV10": 0.41, "HSE06": 0.13, "rev-vdW-DF2": 0.56}, {"member": "SnO2 (P4_2/mnm)", "note": "The charge in mid-gap is −1 in r²SCAN, −2 in HSE06. It was also given starting structures that our other runs suggested, which other members may have lacked.", "r²SCAN": 5.04, "HSE06": 4.97}]}]}